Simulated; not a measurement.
{"formula": "C14H10Cl3NO4", "space_group": "C2", "property": "effective masses", "method": {"name": "r²SCAN+rVV10 without spin–orbit coupling or phonons, as the bare bands' conductivity masses, averaged over each edge's carriers at 300 K", "program": "The DFT code and BoltzTraP2 26.3.1"}, "notes": ["A carrier's mass is the harmonic mean over directions.", "The distance to the next band is the least at one k-point, among the states within 0.1 eV of the edge.", "A density-of-states mass gives the effective density of states at 300 K, and can lie under the conductivity mass where a band isn't parabolic.", "Values are capped at 50 mₑ. A heavier mass is only rough, and the interpolation's noise can make it far too light.", "The remaining notes are on the crystal's structure and ground state.", "In a crystal of molecules, the gap in r²SCAN+rVV10 was typically 35 to 45% narrower than by G₀W₀ in our tests."], "values": {"electron_mass_mₑ": 26, "electron_masses_by_direction_mₑ": {"at 6° from c": 12, "at 6° from the normal to the bc plane": "over 50", "along b": "over 50"}, "electron_density_of_states_mass_mₑ": 12, "effective_density_of_conduction_states_at_300_K_per_cm3": 1.1e+21, "conduction_bottom_at": "Γ", "distance_to_the_next_conduction_band_eV": 0.0, "hole_mass_mₑ": 5.7, "hole_masses_by_direction_mₑ": {"along a": 2.8, "along b": 6.8, "normal to the ab plane": "over 50"}, "hole_density_of_states_mass_mₑ": 4.4, "effective_density_of_valence_states_at_300_K_per_cm3": 2.3e+20, "valence_top_at": "Γ", "distance_to_the_next_valence_band_eV": 0.06}, "structure": {"cell": {"a": 12.611, "b": 7.531, "c": 15.915, "beta": 108.94}, "sites": [["C", "4c", 0.0111, 0, 0.2297], ["C", "4c", 0.013, 0.6397, 0.7459], ["C", "4c", 0.0451, 0.745, 0.3261], ["C", "4c", 0.0476, 0.8942, 0.8419], ["C", "4c", 0.0583, 0.9269, 0.3137], ["C", "4c", 0.0589, 0.712, 0.8299], ["C", "4c", 0.0969, 0.6555, 0.413], ["C", "4c", 0.1206, 0.0491, 0.3886], ["C", "4c", 0.183, 0.1925, 0.6696], ["C", "4c", 0.1923, 0.0128, 0.6545], ["C", "4c", 0.2082, 0.4755, 0.1903], ["C", "4c", 0.2179, 0.6554, 0.1746], ["C", "4c", 0.2273, 0.2647, 0.7541], ["C", "4c", 0.2473, 0.9031, 0.7253], ["H", "4c", 0.0197, 0.1404, 0.2184], ["H", "4c", 0.0192, 0.4982, 0.7364], ["H", "4c", 0.056, 0.3635, 0.5962], ["H", "4c", 0.1128, 0.2391, 0.5347], ["H", "4c", 0.157, 0.9595, 0.588], ["H", "4c", 0.1844, 0.412, 0.5935], ["H", "4c", 0.1827, 0.7093, 0.1082], ["H", "4c", 0.2185, 0.678, 0.5277], ["H", "4c", 0.2212, 0.4061, 0.7646], ["H", "4c", 0.244, 0.263, 0.2857], ["O", "4c", 0.069, 0.5065, 0.4292], ["O", "4c", 0.0703, 0.1092, 0.4374], ["O", "4c", 0.1766, 0.7487, 0.4689], ["O", "4c", 0.2213, 0.0855, 0.3931], ["N", "4c", 0.1303, 0.3081, 0.5945], ["Cl", "4c", 0.1052, 0.9907, 0.9445], ["Cl", "4c", 0.1248, 0.5749, 0.9177], ["Cl", "4c", 0.1383, 0.3355, 0.1033]], "relaxed_in": "r²SCAN+rVV10", "starting_structure": "a measured one from the Crystallography Open Database"}, "ground_state": {"method": "r²SCAN+rVV10", "program": "dft", "energy_above_hull_meV_per_atom": 233, "magnetic_order": "none"}, "notes_on_the_results": {"notes": ["Electrons, whose edge lies at Γ: 11.8 mₑ at 6° from c, 52 at 6° from the normal to the bc plane and 85 along b, with a harmonic mean of 25.9. Their density-of-states mass, with all bands and valleys, is 12.2 mₑ. At the edge's own wavevector, the next band lies 0.06 eV higher. Among the states within 0.1 eV of the edge, that vertical distance falls to zero.", "Holes, whose edge lies at Γ: 2.77 mₑ along a, 6.81 along b and 54 normal to the ab plane, with a harmonic mean of 5.70. Their density-of-states mass, with all bands and valleys, is 4.36 mₑ. At the edge's own wavevector, the next band lies 0.11 eV lower. Among the states within 0.1 eV of the edge, that vertical distance falls to about 0.06 eV."], "on_the_method": {"known_error": "We have no test on crystals of molecules or on bands as narrow as its electrons' and holes', whose masses depend strongly on the functional, and whose real carriers often hop as small polarons."}}, "run_times": {"this_property": ["r²SCAN+rVV10 single point with band energies, 5 runs (64 atoms, 15 k-points): from 16 s (bands at 14 k-points) to 4.5 min (bands at 320 k-points) on 16 vCPUs, summing to 12 min.", "BoltzTraP2, band interpolation and Boltzmann transport (64 atoms, 4 bands, 177 irreducible k-points): 3 s on 4 vCPUs (AMD EPYC).", "Together these used 3.2 vCPU-hours."]}}